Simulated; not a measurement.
{"formula": "YNi2AsN", "space_group": "Cmcm", "property": "plasma frequency and Fermi velocity", "method": {"name": "r²SCAN", "program": "The DFT code and BoltzTraP2 26.3.1", "known_error": "In our tests on 28 metals, its plasma frequencies missed the measured ones by 13% in the median and were mostly too high, most of all in the magnets Fe and FeSn, at 1.7 and 2.6 times the measured."}, "notes": ["BoltzTraP2 interpolated the bands from 672 irreducible k-points. The sums over the Fermi surface are at 300 K, without spin–orbit coupling. The plasma frequency is Drude's, unscreened. All electrons are taken to have one mean free path λ, which isn't calculated. Correlations that make electrons heavier are left out."], "values": {"plasma_frequency_eV": 3.55, "rms_fermi_velocity_1e5_m_per_s": 3.27, "resistivity_times_mean_free_path_1e-16_ohm_m2": 14.1, "lowest_plasma_frequency_eV": 3.15, "highest_plasma_frequency_eV": 3.78, "resistivity_times_mean_free_path_along_best_axis_1e-16_ohm_m2": 13.0, "resistivity_times_mean_free_path_along_worst_axis_1e-16_ohm_m2": 17.1}, "structure": {"cell": {"a": 3.455, "b": 11.532, "c": 6.75}, "sites": [["Y", "4c", 0, 0.4724, 0.25], ["Ni", "8f", 0, 0.1649, 0.0489], ["As", "4c", 0, 0.7379, 0.25], ["N", "4a", 0, 0, 0]], "relaxed_in": "r²SCAN", "starting_structure": "a calculated one from the Alexandria database"}, "ground_state": {"method": "r²SCAN", "program": "dft", "energy_above_hull_meV_per_atom": 50, "magnetic_order": "none"}, "notes_on_the_results": {"notes": ["The plasma frequency is 3.78 eV along a, 3.67 along c and 3.15 along b, with a root mean square of 3.55. On their own k-mesh, these sums have 0.60 states per eV and atom at the Fermi level.", "The resistivity times λ is 13.0 × 10⁻¹⁶ Ω m² along c, 13.0 along a and 17.1 along b, with a harmonic mean of 14.1."]}, "run_times": {"this_property": ["r²SCAN single point with band energies, 5 runs (10 atoms, 400 k-points): from 10 s (bands at 102 k-points) to 18 s (bands at 672 k-points) on 16 vCPUs (AMD EPYC), summing to 67 s.", "BoltzTraP2, band interpolation and Boltzmann transport, 3 runs (10 atoms, 6 bands): from 4 s (102 irreducible k-points) to 7 s (672 irreducible k-points) on 4 vCPUs (AMD EPYC), summing to 16 s.", "Together these used 19 vCPU-minutes."]}}